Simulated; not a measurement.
{"formula": "LaNiIrAl5", "space_group": "Imm2", "property": "orbital make-up of the electronic states", "method": {"name": "r²SCAN, with Löwdin's projections of the states", "program": "our DFT code", "known_error": "In our tests on 61 crystals, our DFT code and VASP agreed within 0.05 eV on a centre and 1 point on a share nine times in ten, but another choice of orbitals often changes a share by 10 to 60% of itself, and typically moves a centre by 0.1 eV, or by 0.3 for an early metal's d and 0.7 for a metal's p."}, "notes": ["Our DFT code projects the states on free atoms' orbitals, made orthogonal by Löwdin's method, and our own script averages over energy, so counts and shares are approximate.", "A shell's centre is the mean energy of the middle 80% of its filled states, over all its element's atoms, and its marks are the means around their 10% and 90% points. Its count includes its share of the bonds, so a formally empty shell has one too.", "Energies are from the Fermi level, and states are counted down to −12 eV, or −17 for La 5d and Al 3p. A shell may have gaps between its marks, so its centre is a mean and needn't be a level. Weight in a distant band can pull a mark far out, and the centre too.", "Densities of states are of both spins, and are converged to about 5%, except beside narrow peaks and in dips. Those at the Fermi level are averaged over about 0.1 eV, so beside a steep edge they take in its tail.", "The rest of the states lies in shells that aren't named, such as most elements' outer s, or in no orbital, as between the atoms. Most metals' empty p shells aren't projected on, so their neighbours' counts and shares take in part of that weight.", "The d shell of La is wide enough to take in part of the neighbours' states, so its weight in the filled states and at the Fermi level can be too high.", "The f shell of La is empty in the free atom, so its count is mixed in from other states, and its weight in the filled states and at the Fermi level depends much on the projection.", "These states are calculated without spin–orbit coupling, which would split Ir 5d."], "structure": {"cell": {"a": 4.062, "b": 7.143, "c": 9.821}, "sites": [["La", "2a", 0, 0, 0], ["Ni", "2b", 0, 0.5, 0.2428], ["Ir", "2b", 0, 0.5, 0.7705], ["Al", "2b", 0, 0.5, 0.0124], ["Al", "4d", 0, 0.1849, 0.6648], ["Al", "4d", 0, 0.1928, 0.3425]], "relaxed_in": "r²SCAN", "starting_structure": "a calculated one from the Open Quantum Materials Database"}, "values": {"filled_shells": {"La 5d": {"electrons_per_atom": 2.1, "centre_eV": -2.35, "lower_mark_eV": -6.0, "upper_mark_eV": -0.5}, "La 4f": {"electrons_per_atom": 0.2, "centre_eV": -1.51, "lower_mark_eV": -4.3, "upper_mark_eV": -0.2}, "Ni 3d": {"electrons_per_atom": 8.9, "centre_eV": -2.33, "lower_mark_eV": -3.4, "upper_mark_eV": -1.2}, "Ir 5d": {"electrons_per_atom": 8.2, "centre_eV": -3.34, "lower_mark_eV": -5.1, "upper_mark_eV": -1.4}, "Al 3p": {"electrons_per_atom": 2.1, "centre_eV": -3.5, "lower_mark_eV": -7.5, "upper_mark_eV": -0.7}}, "states_at_the_fermi_level_per_eV_per_atom": 0.31, "mean_states_per_eV_per_atom_in_ranges_from_the_fermi_level": {"−1.5 to 0 eV": 0.54, "−0.3 to 0 eV": 0.35, "0 to 0.3 eV": 0.29, "0 to 1.5 eV": 0.33}, "shares_at_the_fermi_level_percent": {"Al 3p": 43, "La 5d": 16, "Ir 5d": 13, "Ni 3d": 10, "La 4f": 3, "the rest": 14}, "states_at_the_fermi_level_per_eV_per_atom_of_its_element": {"La 5d": 0.4, "La 4f": 0.085, "Ni 3d": 0.26, "Ir 5d": 0.33, "Al 3p": 0.21}}, "ground_state": {"method": "r²SCAN", "program": "our DFT code", "energy_above_hull_meV_per_atom": 36, "magnetic_order": "none"}, "notes_on_the_results": {"notes": ["Within 1.5 eV of the Fermi level the density of states, per eV and atom and averaged over about 0.1 eV, is highest (0.71) at −1.00 eV. Within 1.5 eV of the Fermi level it is lowest (0.29) at +0.20 eV."]}, "run_times": {"this_property": ["Our DFT code, r²SCAN single point with density of states (8 atoms, 10×10×10 k-mesh, 19×19×19 k-mesh for the density of states): 58 s on 16 vCPUs (AMD EPYC)."]}}